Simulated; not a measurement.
{"formula": "Y3Pd2In", "space_group": "P4/mmm", "property": "optical response and colour of a metal", "method": {"name": "r²SCAN", "program": "dft", "known_error": "In our tests on 21 metals, its reflectance near 633 nm missed the measured one by 4 percentage points in the median, but by 19 to 28 in copper, TiN and AuAl₂, and in an earlier test by 38 in VN."}, "notes": ["The spectrum is that of independent particles, without local fields or spin–orbit coupling. The free electrons' damping isn't calculated, but taken as 0.1 eV. The transitions between bands are smeared by 0.1 eV, and their lifetimes, which would smooth peaks and dips, are left out.", "A reflectance is a flat surface's at normal incidence, and the colour is that of its mirror reflection in daylight. They and ε are means over polarisations. The film is free-standing and has that mean ε, and the sunlight is AM1.5G. The sphere is far smaller than the wavelength, and a value for a range is a mean over photon energy. The dip is the lowest clear local minimum from 390 to 750 nm, and its place is only rough.", "The lowest plasmon is taken as the first energy at which ε₁ rises through zero with an ε₂ under 2, or under 5 if that zero is sharp. The strongest peak of energy loss can lie far higher. Over 8 eV ε₁ often grazes zero, so the plasmon can be many eV wide, and another zero could have counted. Its energy hasn't been tested against measurement."], "values": {"unscreened_plasma_energy_of_free_electrons_eV": 4.95, "least_unscreened_plasma_energy_over_polarisations_eV": 4.56, "polarisation_of_plasmon_and_onset": "across c", "lowest_plasmon_eV": 11.43, "interband_onset_eV": null, "reflectance_percent": {"450 nm": 40, "550 nm": 52, "633 nm": 48, "650 nm": 47}, "permittivity_at_633_nm": {"ε1": 0.33, "ε2": 14}, "dip_in_reflectance": {"wavelength_nm": 650, "reflectance_percent": 47}, "interband_ε2": {"0.5 eV": 33, "0.75 eV": 34, "1 eV": 21, "1.25 eV": 17, "1.5 eV": 14, "2 eV": 14, "3 eV": 8.7, "5 eV": 8.9}, "colour_CIELAB": {"L*": 76, "a*": -3, "b*": 10, "C*": 10}, "sunlight_absorbed_by_an_opaque_piece_percent": 44, "daylight_through_a_10_nm_film_percent": 33, "width_of_hyperbolic_range_eV": 0.0, "absorption_of_a_small_sphere_in_water_um2_per_um3": {"400 to 700 nm": 22, "700 to 1350 nm": 8.2}, "mean_interband_ε2_from_800_to_2500_nm": 23}, "structure": {"cell": {"a": 3.521, "c": 11.21}, "sites": [["Y", "1a", 0, 0, 0], ["Y", "2g", 0, 0, 0.3099], ["Pd", "2h", 0.5, 0.5, 0.1586], ["In", "1d", 0.5, 0.5, 0.5]], "relaxed_in": "r²SCAN", "starting_structure": "a calculated one from the Alexandria database"}, "ground_state": {"method": "r²SCAN", "program": "dft", "energy_above_hull_meV_per_atom": 40, "magnetic_order": "none"}, "notes_on_the_results": {"notes": ["The free electrons' plasma energy is 4.95 eV (5.1 across c and 4.6 along c). The plasmon is given for light polarised across c, where the crystal conducts best. That polarisation's ε₁ first rises through zero at 1.83 eV, but with an ε₂ of 12 that is too damped to count as a plasmon. The lowest zero that is sharp, or has little loss, is the plasmon at 11.43 eV.", "Up to 8 eV, the mean ε₂ of the transitions between bands has a local peak of 34 at 0.6 eV. For light polarised across c, the ε₂ of the transitions between bands is already over 1 at 0.3 eV, the lowest energy that is looked at, so no onset is given. A clear window, in which it stays under 1 just above the plasmon, is looked for only where the plasmon lies under 5 eV.", "At 633 nm, by axis, ε is 1.7 + 14i across c and −2.5 + 14i along c. Depending on the polarisation, it reflects 46% across c and 52% along c, a contrast of 6 points.", "The absorption of a small sphere of it in water has no strong, clear peak between 0.5 and 5 eV, but rises to 52 μm² per μm³ by 5 eV. The sphere's plasmon needs ε₁ near −3.5 and a small ε₂.", "From 2.74 eV to 3.16 eV, ε₁ is negative for one polarisation and positive for another, and that is the widest of several such stretches. But to count as hyperbolic it has to be larger in size than ε₂ in both, and no such range is 0.05 eV wide. Within that stretch it comes nearest at 2.96 eV, where ε is 2.0 + 8.8i across c and −1.0 + 8.8i along c."]}, "run_times": {"this_property": ["r²SCAN single point with independent-particle optics (6 atoms, 432 k-points, 108 bands, k·p interpolation between the k-points): 77 s on 4 vCPUs (AMD EPYC)."]}}